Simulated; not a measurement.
{"formula": "KN3", "space_group": "I4/mcm", "property": "the electronic permittivity and Born charges in a chosen functional, on the same structure", "method": {"name": "the electrons' response, starting from the crystal as relaxed in r²SCAN", "program": "our DFT code", "settings": {"functional": "pbesol"}, "run_in": "PBEsol", "as_run": ["Our DFT code calculated the response to a field by perturbation theory in PBEsol, on the structure from r²SCAN."], "by_quantity": ["birefringence: PBEsol, on the structure from r²SCAN, of the electrons alone, at long wavelengths; in size", "electronic permittivity: PBEsol, on the structure from r²SCAN", "refractive index: PBEsol, on the structure from r²SCAN, of the electrons alone, at long wavelengths"], "in_general": "Perturbation theory in the chosen functional, with no U, gives the electrons' response to a uniform field, with local fields and exchange and correlation. The structure and magnetic order stay the ground state's, so a difference between functionals is the electrons' alone. Against about 20 crystals' measurements, the mean permittivity in PBEsol was typically 10% high, in r²SCAN 4% high and in HSE06 2% off, more at narrow gaps. Our DFT code, or in a repeat VASP, gives the permittivity and the Born charges, and our own scripts impose the crystal's symmetry and the charges' sum rule, and take square roots for the indices."}, "notes": ["Our DFT code calculated the response to a field by perturbation theory in PBEsol, on the structure from r²SCAN."], "values": {"electronic_permittivity_in_PBEsol": 2.58, "refractive_index_in_PBEsol": 1.607, "birefringence_in_PBEsol": 0.235}, "structure": {"cell": {"a": 6.101, "c": 7.015}, "sites": [["K", "4a", 0, 0, 0.25], ["N", "4d", 0, 0.5, 0], ["N", "8h", 0.1363, 0.6363, 0]], "relaxed_in": "r²SCAN", "starting_structure": "a measured one from the Crystallography Open Database"}, "notes_on_the_results": {"notes": ["Electronic permittivity ε∞, with the ions held: 2.83 in the plane of a and b and 2.09 along c, with a mean of 2.58. Well below the gap and above the vibrations, the mean gives a refractive index of 1.607, and the birefringence is 0.235, with the lower index for a field along c.", "Born charges in e, as means over directions: K +1.22, N1 +1.17 (principal values −0.10, −0.05 and +3.67), N2 −1.20 (principal values −2.44, −0.62 and −0.53)."]}, "run_times": {"this_calculation": ["Our DFT code, PBEsol single point (8 atoms, 4×4×4 k-mesh): 1 s on 4 vCPUs (AMD EPYC).", "Our DFT code, PBEsol DFPT permittivity and Born charges with their ground state (8 atoms, 4×4×4 k-mesh): 12 s on 4 vCPUs (AMD EPYC).", "Together these used 52 vCPU-seconds."]}}